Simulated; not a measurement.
{"formula": "Lu2PtSi", "space_group": "Amm2", "property": "relaxed structure and formation energy", "method": {"name": "r²SCAN", "program": "dft", "known_error": "On alloys and other crystals with few anions or none in our tests, it missed measured formation enthalpies by 0.05 eV per atom and volumes by 1.5% on average. Its competing phases and elements may have used any of our builds. Put on one zero, their energies agreed within 0.13 meV per atom in nine of ten, but about one magnetic run in fifty ended in another state."}, "notes": ["A learned potential took the relaxation's first steps, and DFT finished it. No distortion of lower symmetry was looked for, except any that an order of spins or orbitals brings, so the crystal may be unstable against one.", "The values with spin–orbit coupling rest on a further run, with no atom moved. All the others leave it out.", "The hull is built from a list of measured and predicted phases of these elements, in the same method. Most of those were relaxed by a learned potential and then loosely by DFT, which in a few left the potential's cell as it was.", "In our tests the cohesive energies of 22 transition metals missed by 0.4 eV per atom on average, and a compound carries its elements' errors in proportion.", "The states at the Fermi level are averaged over about 0.1 eV.", "A label such as Lu1 counts that element's sites, in the structure's order.", "The formation energy is relative to hcp Lu (ferromagnetic in r²SCAN, unlike the real metal; the moments lower that metal by about 25 meV per Lu atom), fcc Pt and diamond Si.", "Our list of phases has no other structure of this formula, so none was compared."], "values": {"formation_energy_eV_per_atom": -1.113, "energy_above_hull_meV_per_atom": 2, "cohesive_energy_eV_per_atom": 5.86, "band_gap_eV": 0.0, "states_at_fermi_level_per_eV_per_atom": 0.57, "unenhanced_sommerfeld_coefficient_mJ_per_K2_per_mol_of_atoms": 1.33, "density_g_per_cm3": 11.49, "volume_Å3_per_atom": 20.71, "magnetic_order": "none", "formation_energy_with_spin_orbit_eV_per_atom": -1.109, "band_gap_with_spin_orbit_eV": 0.0, "states_at_fermi_level_with_spin_orbit_per_eV_per_atom": 0.56, "dimensions_of_bonding": 3, "is_polar": true, "nearest_neighbours_Å": {"Pt–Si": 2.62, "Lu–Pt": 2.9, "Lu–Si": 2.9}, "neighbours": {"Lu1": "4 Si at 2.90 Å, 3 Pt (1 at 2.92 and 2 at 3.00 Å) and 6 Lu at 3.61 Å", "Lu2": "4 Pt at 2.90 Å, 3 Si (1 at 2.93 and 2 at 2.99 Å) and 6 Lu at 3.61 Å", "Pt": "2 Si at 2.62 Å (104° apart) and 7 Lu (4 at 2.90, 1 at 2.92 and 2 at 3.00 Å)", "Si": "2 Pt at 2.62 Å (104° apart) and 7 Lu (4 at 2.90, 1 at 2.93 and 2 at 2.99 Å)"}, "shortest_distances_of_other_pairs_Å": {"Pt–Pt": 3.85, "Si–Si": 3.85}, "lowest_mixture_of_other_formulas": [{"formula": "LuPt", "space_group": "Pnma", "share_of_atoms": 0.5, "formation_energy_eV_per_atom": -1.38, "structure_is_from": "the Materials Project"}, {"formula": "LuSi", "space_group": "Cmcm", "share_of_atoms": 0.5, "formation_energy_eV_per_atom": -0.848, "structure_is_from": "the Materials Project"}], "energy_above_that_mixture_meV_per_atom": 2}, "structure": {"cell": {"a": 4.124, "b": 3.849, "c": 10.437}, "sites": [["Lu", "2a", 0, 0, 0], ["Lu", "2b", 0.5, 0, 0.2843], ["Pt", "2a", 0, 0, 0.7202], ["Si", "2b", 0.5, 0, 0.5653]], "relaxed_in": "r²SCAN", "before_relaxation": {"source": "a guess, made by putting other elements into another crystal's structure, and relaxing or resizing it with learned potentials", "space_group": "Amm2", "cell": {"a": 4.12, "b": 3.837, "c": 10.379}, "sites": [["Lu", "2a", 0, 0, 0], ["Lu", "2b", 0.5, 0, 0.287], ["Pt", "2a", 0, 0, 0.7206], ["Si", "2b", 0.5, 0, 0.5711]]}}, "notes_on_the_results": {"notes": ["The relaxed crystal is itself among the listed phases, one built by analogy with a form of Er₂GeSi.", "No lower state came from starting with parallel spins."]}, "run_times": {"relaxation_and_ground_state": ["The learned potential PET-MAD, first guess at the structure, which DFT may not use (4 atoms): 13 s on 4 vCPUs (Intel Xeon).", "r²SCAN single point, 4 runs (4 atoms): from 11 s (120 k-points, spin-polarised) to 18 s (420 k-points, spin-polarised, light settings) on 4 vCPUs (Intel Xeon), summing to 56 s.", "r²SCAN relaxation (4 atoms, 480 k-points, 6 steps): 28 s on 4 vCPUs (Intel Xeon).", "r²SCAN relaxation (4 atoms, 2,560 k-points, 5 steps): 40 s on 16 vCPUs (Intel Xeon).", "r²SCAN single point with band energies (4 atoms, 560 k-points, bands at 428 k-points): 44 s on 4 vCPUs (Intel Xeon).", "r²SCAN single point with density of states (4 atoms, 1,944 k-points): 42 s on 4 vCPUs (Intel Xeon).", "r²SCAN+SOC single point with density of states (4 atoms, 1,944 k-points): 48 s on 16 vCPUs (Intel Xeon).", "Together these used 36 vCPU-minutes."]}}